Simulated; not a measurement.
{"formula": "Al2SbAs", "space_group": "P-4m2", "property": "a dopant's or impurity's charge states, levels and formation energy", "of": {"defect": "Ni on Al's site"}, "series": ["Guests on Al's site in Al2SbAs (P-4m2)", "Ni on Al's site in different crystals"], "results": {"r²SCAN+rVV10": {"method": {"name": "r²SCAN+rVV10 supercell at one k-point, searched from several starting structures in PBEsol, corrected for its size, and set against HSE06's band edges, with the energies of the states that are stable or nearly so from a larger supercell of 96 atoms at four k-points", "program": "VASP 6.6.1 for the supercells and the alignment of the band edges, and our DFT code for the host's permittivities, gap in HSE06 and competing phases, with our own scripts for the search, the relaxations and the size correction", "known_error": "As it's run here, against 45 measured levels of 3d metals on a site (19 in Si or Ge), this method was 0.21 eV off on average, or 17% of the gap (101% at worst), and mostly too high, where guessing mid-gap is 24% off. Any that it didn't find in the gap (8) count as at its edge. That missed our pass mark, since it often mistook the change from one guest to another. As it's run here, 30 levels of 3d metals were 0.19 eV from measured ones on average, or 22% of their mean depth, and mostly too high. Any that it didn't find in the gap (1) count as at its edge. The tests of the method as it's run here weren't blind: the calculation, and our rules for which values count, were refined after results on those cases had been seen, though nothing was fitted to them. With earlier builds and no larger supercell, a blind test passed our mark on 28 levels of Ti to Cu, nearly all in tetrahedral semiconductors, whose depths were 0.18 eV from measured ones on average (21% of the mean depth), though both in gaps of over 3.5 eV were 0.8 eV too high. Formation energies were checked only for 8 interstitial 3d metals in Si, and were 0.43 eV (16%) from measured ones on average, and mostly too low.", "formation_energies": "They are VASP's, all raised by 0.03 eV, which is our DFT code's difference from it on single points at a charge of −1, each with its own elements. That is because VASP's PAW files here are lighter."}, "values": {"host_band_gap_in_HSE06_eV": 1.33, "stable_charges": [1, 0, -1], "further_charges_may_be_stable": true, "transition_levels": [{"charges": "+1/0", "above_valence_band_eV": 0.15, "below_conduction_band_eV": 1.18}, {"charges": "0/-1", "above_valence_band_eV": 0.56, "below_conduction_band_eV": 0.78}], "formation_energy_with_fermi_level_at_valence_band_top_eV": {"+2": 2.7, "+1": 2.11, "0": 2.27, "-1": 2.82, "-2": 4.42}, "formation_energy_with_fermi_level_in_mid_gap_eV": 2.16, "growth_for_these_energies": {"favours_the_defect": "most", "chemical_potentials_from_elements_at_0_K_eV": {"Ni": -0.86, "Al": -0.48}, "in_equilibrium_with": ["the phases into which the crystal would decompose, in its place", "elemental Sb", "solid AlSb from the Materials Project", "solid Ni₃Al₄ from the Materials Project"]}, "unpaired_electrons": {"+1": null, "0": 1, "-1": 2}, "capture_of_a_carrier": {"check_of_the_relaxation_energy": {"method": "r²SCAN+rVV10 in VASP, on its own structures, corrected for each cell's size", "in_the_first_supercell_at_one_k_point_eV": 0.17, "in_96_atoms_with_four_k_points_eV": 0.15}, "charge_before": 0, "captures": "electron", "zero_phonon_line_eV": 0.78, "relaxation_energy_eV": 0.17, "mean_phonon_energy_meV": 32, "huang_rhys_factor": 5.3, "classical_barrier_to_nonradiative_capture_eV": 0.54, "emission_peak_if_radiative_eV": 0.61, "emission_width_at_300_K_eV": 0.23}}, "bader_charges": {"method": "Bader's partition of r²SCAN+rVV10's density in our DFT code, on VASP's structures and spins, in units of e. They are usually much smaller than formal charges.", "by_the_cell's_charge": {"+1": {"guest": 0.16, "atom_that_it_replaces": 1.99, "nearest_neighbours": [{"element": "Sb", "count": 2, "mean_charge": -1.16, "in_the_perfect_crystal": -1.91}, {"element": "As", "count": 2, "mean_charge": -1.64, "in_the_perfect_crystal": -2.06}]}, "0": {"guest": 0.19, "atom_that_it_replaces": 1.99, "nearest_neighbours": [{"element": "Sb", "count": 2, "mean_charge": -1.27, "in_the_perfect_crystal": -1.91}, {"element": "As", "count": 2, "mean_charge": -1.75, "in_the_perfect_crystal": -2.06}]}, "−1": {"guest": 0.25, "atom_that_it_replaces": 1.99, "nearest_neighbours": [{"element": "Sb", "count": 2, "mean_charge": -1.51, "in_the_perfect_crystal": -1.91}, {"element": "As", "count": 2, "mean_charge": -1.8, "in_the_perfect_crystal": -2.06}]}}}, "second_code": {"method": "Our DFT code repeated the stable states in r²SCAN+rVV10 as single points on VASP's structures and spins, with its own PAW files and its own energies of the elements. It then searched each for a lower electronic state, with the spin free and the atoms held. The structures, the band edges, any change in a larger supercell and any hydrogen-like estimate are taken from the first calculation, so those aren't checked.", "levels_above_valence_band": {"(+1/0)": {"VASP_eV": 0.15, "dft_eV": 0.15, "difference_as_percent_of_the_gap": -0.6}, "(0/−1)": {"VASP_eV": 0.56, "dft_eV": 0.54, "difference_as_percent_of_the_gap": -1.4}}, "formation_energy_from_the_elements_in_mid_gap": {"VASP_eV": 1.74, "dft_eV": 1.78, "difference_as_percent": 2.0}, "search_by_charge": {"+1": "It found no state more than 0.05 eV lower.", "0": "It found no state more than 0.05 eV lower.", "−1": "It found no state more than 0.05 eV lower."}}}, "HSE06": {"method": {"name": "HSE06 supercell at one k-point, with the atoms relaxed from where r²SCAN+rVV10 left them after a search in PBEsol, and corrected for its size, with r²SCAN+rVV10's changes of energy in a larger supercell of 96 atoms at four k-points", "program": "Our DFT code, after the semilocal runs in VASP 6.6.1, with our own scripts for the search, the relaxations and the size correction", "known_error": "As it's run here, against 45 measured levels of 3d metals on a site (19 in Si or Ge), this method was 0.18 eV off on average, or 16% of the gap (101% at worst), where guessing mid-gap is 24% off. Any that it didn't find in the gap (7) count as at its edge. That missed our pass mark, since it often mistook the change from one guest to another. As it's run here, 30 levels of 3d metals were 0.18 eV from measured ones on average, or 21% of their mean depth. Any that it didn't find in the gap (5) count as at its edge. The tests of the method as it's run here weren't blind: the calculation, and our rules for which values count, were refined after results on those cases had been seen, though nothing was fitted to them."}, "values": {"host_band_gap_eV": 1.34, "stable_charges": [0, -1], "transition_levels": [{"charges": "0/-1", "above_valence_band_eV": 0.35, "below_conduction_band_eV": 0.99}], "capture_of_a_carrier": {"check_of_the_relaxation_energy": {"method": "r²SCAN+rVV10 in VASP, on its own structures, corrected for each cell's size", "in_the_first_supercell_at_one_k_point_eV": 0.17, "in_96_atoms_with_four_k_points_eV": 0.15}, "charge_before": 0, "captures": "electron", "zero_phonon_line_eV": 0.99, "relaxation_energy_eV": 0.21, "mean_phonon_energy_meV": 32, "huang_rhys_factor": 6.6, "classical_barrier_to_nonradiative_capture_eV": 0.74, "emission_peak_if_radiative_eV": 0.78, "emission_width_at_300_K_eV": 0.26}}}, "DD-RSH-CAM": {"method": {"name": "DD-RSH-CAM supercell at one k-point, with the atoms relaxed from where r²SCAN+rVV10 left them after a search in PBEsol, and corrected for its size, with r²SCAN+rVV10's changes of energy in a larger supercell of 96 atoms at four k-points", "program": "Our DFT code, after the semilocal runs in VASP 6.6.1, with our own scripts for the search, the relaxations and the size correction", "known_error": "As it's run here, against 42 measured levels of 3d metals on a site (19 in Si or Ge), this method was 0.23 eV off on average, or 19% of the gap (89% at worst), where guessing mid-gap is 24% off. Any that it didn't find in the gap (7) count as at its edge. That missed our pass mark, since it often mistook the change from one guest to another. It gave no value for 3 more. As it's run here, 27 levels of 3d metals were 0.44 eV from measured ones on average, or 51% of their mean depth. We count that as a miss. Any that it didn't find in the gap (7) count as at its edge. It gave no value for 3 more, which may be the harder ones. The tests of the method as it's run here weren't blind: the calculation, and our rules for which values count, were refined after results on those cases had been seen, though nothing was fitted to them."}, "values": {"host_band_gap_eV": 1.42, "stable_charges": [0, -1], "transition_levels": [{"charges": "0/-1", "above_valence_band_eV": 0.33, "below_conduction_band_eV": 1.09, "doubt": "Its hole may be widely spread, which in so small a cell makes it too deep"}]}}}, "agreement": "The functionals r²SCAN+rVV10, HSE06 and DD-RSH-CAM agree that this defect can turn negative (an acceptor level), but not on whether it can also turn positive (a donor level): in r²SCAN+rVV10 it is stable at a charge of +1, 0 and −1; in HSE06 and DD-RSH-CAM at 0 and −1. A level counts here however deep it is, and needn't dope the crystal. Further charges may be stable in r²SCAN+rVV10. The one level that can be compared is (0/−1): r²SCAN+rVV10, HSE06 and DD-RSH-CAM put it 42%, 26% and 23% of the way up their gaps, and differ by 19% of the gap. These results aren't independent: the hybrids start from r²SCAN+rVV10's structures and spins, or from each other's, and try no other charge, and r²SCAN+rVV10 takes HSE06's band edges. At a charge of +1 their spins differ, with a net moment of 2 μB in r²SCAN+rVV10, 2 μB in HSE06 and 0 μB in DD-RSH-CAM.", "formation_energy_from_the_elements_in_mid_gap": {"about": "The guest comes from its element at 0 K, and any atom that it replaces returns to its own, so no compound limits their chemical potentials. The Fermi level is in the middle of HSE06's gap, and each method has its own lowest charge there. The elements have r²SCAN's structures and magnetic orders in each method, but for weak moments and moves worth under 0.05 eV, and any change that r²SCAN found in a larger supercell is added in each. Unless it's noted otherwise, the r²SCAN and rev-vdW-DF2 values are VASP's, shifted by our DFT code's difference from it on single points in r²SCAN. The HSE06 value comes from the same code and supercells as its levels, with no dispersion forces. The rev-vdW-DF2 value comes from single points in VASP on r²SCAN's structures and spins, at each charge within 0.5 eV of the lowest in r²SCAN. HSE06's and rev-vdW-DF2's formation energies haven't been checked against measurements. The charge in mid-gap is −1 in r²SCAN+rVV10, −1 in HSE06, 0 in rev-vdW-DF2. HSE06's value rests on elemental Ni, and a hybrid is poorly suited to a magnetic metal.", "r²SCAN+rVV10": {"program": "VASP, shifted towards our DFT code", "charge": -1, "energy_eV": 1.78}, "HSE06": {"program": "our DFT code", "charge": -1, "energy_eV": 1.22, "by_charge_with_fermi_level_at_valence_band_top_eV": {"0": 1.54, "−1": 1.89}}, "rev-vdW-DF2": {"program": "VASP, shifted towards our DFT code", "charge": 0, "energy_eV": 1.72}, "agreement": {"on_the_sign": "they agree", "spread_eV": 0.56, "spread_as_percent_of_the_mean_size": 36}}, "explaining_quantities": {"about": "These are for the first supercell, and the charges that came out stable, except those whose energy is only an estimate. Each functional relaxes from the last one's structure, and stops once it's predicted to gain under 8 meV more (16 in r²SCAN, after its first step), so distances may be a few hundredths of an Å off its own minimum, or still the last one's. One k-point can split bonds that should be equal, by as much as 6% for a soft centre in a narrow gap, and so a splitting of that size doesn't show a real distortion. A guest's move off its site may be false too. Orbitals are Kohn–Sham ones at the supercell's one k-point, which misses the band edges, and count from that functional's own valence-band top with no correction for the cell's charge, so they aren't transition levels. The nearest atoms needn't all be bonded.", "host_band_edges_on_r²SCAN+rVV10's_structure_with_the_mean_potentials_aligned": {"r²SCAN+rVV10": {"valence_band_top_eV": 0.0, "conduction_band_bottom_eV": 1.02}, "HSE06": {"valence_band_top_eV": -0.25, "conduction_band_bottom_eV": 1.08}}, "host_static_permittivity_in_r²SCAN_principal_values": [11.1, 11.1, 11.2], "r²SCAN+rVV10": {"moments_and_shares": "within VASP's atomic spheres", "nearest_atoms_of_the_replaced_atom_Å": {"As": [2.49, 2.5], "Sb": [2.63, 2.63]}, "by_charge": {"+1": {"is_settled": false, "nearest_atoms_Å": {"As": [2.35, 2.36], "Sb": [2.51, 2.51]}, "guest_off_its_site_Å": 0.16, "largest_move_of_a_host_atom_Å": 0.23, "the_cell's_moment_μB": 2, "moment_on_the_guest_μB": 0.9, "highest_filled_orbital": {"eV": -0.29, "percent_on_the_guest": 14}, "lowest_empty_orbital": {"eV": 0.02, "percent_on_the_guest": 41}}, "0": {"nearest_atoms_Å": {"As": [2.36, 2.36], "Sb": [2.54, 2.54]}, "guest_off_its_site_Å": 0.21, "largest_move_of_a_host_atom_Å": 0.25, "the_cell's_moment_μB": 1, "moment_on_the_guest_μB": 0.85, "highest_filled_orbital": {"eV": -0.12, "percent_on_the_guest": 32}, "lowest_empty_orbital": {"eV": 0.33, "percent_on_the_guest": 26}}, "-1": {"nearest_atoms_Å": {"As": [2.37, 2.37], "Sb": [2.56, 2.56]}, "guest_off_its_site_Å": 0.19, "largest_move_of_a_host_atom_Å": 0.2, "the_cell's_moment_μB": 2, "moment_on_the_guest_μB": 1.11, "highest_filled_orbital": {"eV": 0.22, "percent_on_the_guest": 24}, "lowest_empty_orbital": {"eV": 0.95, "percent_on_the_guest": 76}}}}, "HSE06": {"moments_and_shares": "Hirshfeld's and Voronoi's, in our DFT code", "nearest_atoms_of_the_replaced_atom_Å": {"As": [2.5, 2.5], "Sb": [2.62, 2.62]}, "by_charge": {"0": {"nearest_atoms_Å": {"As": [2.39, 2.4], "Sb": [2.58, 2.58]}, "guest_off_its_site_Å": 0.23, "largest_move_of_a_host_atom_Å": 0.24, "the_cell's_moment_μB": 1, "moment_on_the_guest_μB": 1.21, "highest_filled_orbital": {"eV": -0.3, "percent_on_the_guest": 5}, "lowest_empty_orbital": {"eV": 0.57, "percent_on_the_guest": 11}}, "-1": {"nearest_atoms_Å": {"As": [2.41, 2.41], "Sb": [2.58, 2.58]}, "guest_off_its_site_Å": 0.19, "largest_move_of_a_host_atom_Å": 0.17, "the_cell's_moment_μB": 2, "moment_on_the_guest_μB": 1.39, "highest_filled_orbital": {"eV": 0.09, "percent_on_the_guest": 10}, "lowest_empty_orbital": {"eV": 1.65, "percent_on_the_guest": 51}}}}, "DD-RSH-CAM": {"moments_and_shares": "Hirshfeld's and Voronoi's, in our DFT code", "nearest_atoms_of_the_replaced_atom_Å": {"As": [2.5, 2.5], "Sb": [2.62, 2.62]}, "by_charge": {"0": {"nearest_atoms_Å": {"As": [2.47, 2.48], "Sb": [2.7, 2.7]}, "guest_off_its_site_Å": 0.23, "largest_move_of_a_host_atom_Å": 0.12, "the_cell's_moment_μB": 1, "moment_on_the_guest_μB": 1.78, "highest_filled_orbital": {"eV": -0.34, "percent_on_the_guest": 2}, "lowest_empty_orbital": {"eV": 0.57, "percent_on_the_guest": 8}}, "-1": {"nearest_atoms_Å": {"As": [2.5, 2.5], "Sb": [2.65, 2.65]}, "guest_off_its_site_Å": 0.15, "largest_move_of_a_host_atom_Å": 0.1, "the_cell's_moment_μB": 2, "moment_on_the_guest_μB": 1.85, "highest_filled_orbital": {"eV": 0.02, "percent_on_the_guest": 8}, "lowest_empty_orbital": {"eV": 1.95, "percent_on_the_guest": 3}}}}}, "structure": {"host": {"relaxed_in": "r²SCAN+rVV10", "relaxed_by": "our DFT code", "cell": {"a": 4.179, "c": 5.918}, "sites": [["Al", "2g", 0, 0.5, 0.2691], ["Sb", "1a", 0, 0, 0], ["As", "1c", 0.5, 0.5, 0.5]], "starting_structure": "an ordered model of a disordered alloy, made by putting other elements into a structure from the Materials Project or the Crystallography Open Database and relaxing it with the learned potential PET-OMat"}, "defect_in_r²SCAN+rVV10": {"supercell_vectors_Å": [[-4.179, -8.358, -5.918], [4.179, -8.358, 5.918], [-8.358, 4.179, 5.918]], "the_16_nearest_atoms_from_the_guest_by_charge_Å": {"+1, not settled": [["As", -2.06, 0.0, 1.13], ["As", 2.06, 0.0, 1.15], ["Sb", 0.01, 1.87, -1.67], ["Sb", -0.01, -1.88, -1.67], ["Al", 2.06, 2.07, 2.56], ["Al", -2.1, 2.06, 2.54], ["Al", 2.07, -2.08, 2.55], ["Al", -2.1, -2.07, 2.54], ["Al", -0.01, 4.1, -0.09], ["Al", 0.0, -4.11, -0.09], ["Al", 4.18, -0.01, -0.16], ["Al", -4.21, 0.01, -0.15], ["Al", -2.1, 2.05, -3.34], ["Al", 2.09, -2.06, -3.35], ["Al", -2.11, -2.06, -3.34], ["Al", 2.1, 2.05, -3.35]], "0": [["As", 2.1, 0.0, 1.06], ["As", -2.11, 0.0, 1.04], ["Sb", -0.01, -1.86, -1.73], ["Sb", 0.0, 1.85, -1.74], ["Al", -2.11, 2.03, 2.47], ["Al", 2.08, 2.05, 2.49], ["Al", 2.09, -2.06, 2.48], ["Al", -2.11, -2.05, 2.47], ["Al", -0.01, 4.08, -0.16], ["Al", 0.0, -4.09, -0.17], ["Al", 4.22, -0.01, -0.21], ["Al", -4.25, 0.01, -0.19], ["Al", 2.08, -2.05, -3.38], ["Al", 2.08, 2.04, -3.39], ["Al", -2.1, 2.04, -3.38], ["Al", -2.11, -2.06, -3.37]], "-1": [["As", -2.11, -0.01, 1.07], ["As", 2.11, -0.01, 1.08], ["Sb", 0.0, -1.93, -1.67], ["Sb", 0.0, 1.93, -1.68], ["Al", -2.11, 2.04, 2.48], ["Al", 2.1, 2.04, 2.49], ["Al", -2.11, -2.06, 2.48], ["Al", 2.1, -2.06, 2.49], ["Al", -0.01, 4.12, -0.21], ["Al", 0.01, -4.13, -0.21], ["Al", 4.21, -0.01, -0.19], ["Al", -4.24, 0.0, -0.17], ["Al", 2.04, -2.08, -3.33], ["Al", 2.05, 2.07, -3.34], ["Al", -2.05, 2.07, -3.34], ["Al", -2.05, -2.09, -3.33]]}}}, "notes": {"on all the methods": ["Charges from +3 to −3 were calculated, in a supercell of 48 atoms whose images lie 11.1 Å apart. There, at one mean-value k-point, away from Γ, VASP relaxed 56 defect structures with PBEsol, and then, with r²SCAN+rVV10, the best at each charge that the defect held. A relaxation stops, often at its first step in the second functional, once it is predicted to gain under 4 meV more in the first or 8 meV in the second (16 after its first step), and that gain is counted. One that runs out of steps may have up to 50 meV left. The size correction (after Kumagai and Oba) uses a static permittivity of 11.1 to 11.2 by axis. Of the structures in PBEsol, 16 began from random distortions, at charges of +1, 0, −1 and −2. Where PBEsol left other forms near the best there, the lowest few were relaxed in r²SCAN+rVV10 too. That stage found no clearly lower state that is counted.", "Only the nearest neighbours are listed, so longer bonds may be left out.", "Every value leaves out spin–orbit coupling, which in r²SCAN+rVV10 narrows the host's gap by 0.17 eV (17%).", "The host was relaxed with its symmetry kept. On a coarser k-mesh that both codes took, VASP's gap with the supercell's PAW files differs from our DFT code's in HSE06 by +0.025 eV (+1.9%), and in DD-RSH-CAM by +0.101 eV (+7.2%). The conduction-band bottom is set by our DFT code's gap, so depths below it from VASP's cells would change by as much against VASP's own.", "DD-RSH-CAM's share of exact exchange comes from the electronic permittivity in r²SCAN, and wasn't made self-consistent. Fitted to the screening in the random-phase approximation on r²SCAN's bands, its inverse range is 1.17 Å⁻¹.", "The search can still miss a lower structure. In 91 settled defects of a random sample, twelve further random starting structures at each charge that they held lowered the least energy at some Fermi level by over 0.1 eV in 11, in r²SCAN's first supercell. The median of those falls was 0.4 eV (17% of the gap), and the largest 1.9 eV. Counting unstable charges too, 27 of 424 states fell by over 0.1 eV. This record's values include no such further random structures.", "To scale any error here, 0.1 eV is 7.5% of this crystal's gap in HSE06. The tests and other runs of ours that the methods' notes cite mostly used earlier builds of the programs."], "on r²SCAN+rVV10": ["Aligned by the mean electrostatic potential, HSE06's valence-band top lies 0.25 eV below r²SCAN+rVV10's, and its conduction-band bottom 0.06 eV above r²SCAN+rVV10's, whose gap is 1.02 eV with the supercell's settings. Unless it is said below, a deep level stays put while those edges move, so its depth changes by that edge's shift.", "With r²SCAN+rVV10, VASP also relaxed the states that are stable or nearly so in a larger supercell, of 96 atoms whose images lie 14.5 Å apart, and corrected them likewise. That changed their energies by +0.02 eV at +1, +0.10 eV at 0, +0.03 eV at −1 and +0.03 eV at −2. In that cell they and the perfect crystal were last relaxed with four k-points in place of one, which by itself changed their energies by up to 0.15 eV. The results include those changes, while the structures and the relaxation that follows a capture are the first cell's. Any other charge takes the change of the nearest one that was repeated. Counting from the valence-band top, the first cell alone gave (+1/0) at 0.07 eV; (0/−1) at 0.63 eV.", "At a charge of −1, with two unpaired electrons and 75% of the atoms' spin on one Ni, it has 2 As at 2.37 Å and 2 Sb at 2.56 Å, where Al had 2 As at 2.50 Å and 2 Sb at 2.63 Å. At a charge of 0, with one unpaired electron and 82% of the atoms' spin on one Ni, it has 2 As at 2.36 Å and 2 Sb at 2.54 Å, where Al had 2 As at 2.50 Å and 2 Sb at 2.63 Å. At a charge of +1, with two unpaired electrons and 65% of the atoms' spin on one Ni, it has 2 As at 2.36 Å and 2 Sb at 2.51 Å, where Al had 2 As at 2.50 Å and 2 Sb at 2.63 Å.", "These energies put the crystal 37 meV per atom above its competing phases of other formulas, so it is taken as level with them, which narrows the chemical potentials' range or fixes them.", "At a charge of 0 the defect can capture an electron from the conduction-band bottom, which frees 0.78 eV. The atoms then move, by 1.9 amu^½ Å in mass-weighted distance, and give 0.17 eV to phonons, so the emission peaks at 0.61 eV. Of that relaxation, 0.03 eV is the correction for the cell's size, mostly for the ions' polarisation beyond it. The motion and its forces are only those within the cell. By the forces that set off that motion, the phonons' mean energy is 32 meV, and so the Huang–Rhys factor is 5.3. That makes the band 0.17 eV wide at half its height in the cold, and 0.23 eV at 300 K. The two states' parabolas cross 0.54 eV up, which is the classical barrier to capture without light. Any error in HSE06's gap passes into these energies. Stiff modes rule the phonons' mean energy, so the Huang–Rhys factor is a lower bound. This isn't the light of a transition within Ni's own d or f shells, which wasn't calculated. In our tests of an earlier version of this method in GaN, emission peaks were 0.15 to 0.9 eV too low, or 4 to 26% of its gap.", "Where Ni has a partly filled d or f shell, its levels are less sure, since r²SCAN misplaces such a shell. The spin isn't settled, since in the first supercell, with no unpaired electrons the charge of +1 lies only about 0.07 eV higher than with two. At a charge of +3 a state with two unpaired electrons lay lowest in PBEsol, but had some of its charge in a band. So the one that was kept, with no unpaired electrons, may be an excited state, and that charge more stable than it seems.", "With the Fermi level at the valence-band top, the formation energy is 3.49 eV at a charge of +3 and 6.77 eV at −3. By these runs those charges are never stable, and in a larger cell the defect may not keep them.", "At a charge of +2, where it isn't stable, the last carriers may be the band's own, which only so small a cell holds near the defect. The level (+1/0) lies inside r²SCAN's own valence band, and would leave the gap if it moved with that edge to HSE06's.", "The chemical potentials rest on energies at 0 K in r²SCAN+rVV10, by our DFT code, of the elements, the host and any competing phases, each relaxed within its symmetry and searched for lower magnetic states in small cells. Those phases were picked from lists of known and predicted crystals by earlier calculations and learned potentials' estimates, so one may have been missed. Unmeasured cells that seem to be only the host with a little of the guest weren't counted."], "on HSE06": ["Our DFT code then relaxed the perfect cell and eleven of the defect's structures in HSE06, on the same lattice but without dispersion forces. The perfect cell's atoms moved by up to 0.01 Å, which gained 0.01 eV, and the defect's structures were given the same moves beforehand. The valence-band top and the gap of 1.34 eV are HSE06's by our DFT code for the crystal's own cell, whose atoms were relaxed likewise, but on a k-mesh and with its symmetry kept. That widened the gap by 0.01 eV.", "At each structure's end our DFT code searched for a lower electronic state, with the net spin free. The atoms were held in that search, so it can miss a state that is lower only once they have moved. At a charge of +3 the state that counts is that search's, with opposed moments and no net spin, and lies 0.06 eV below the state with no net spin from which the search began, which is part of its gain on relaxing. At a charge of −3 it found a state 0.16 eV lower, with a net moment of 2.0 μB, which isn't counted, since a carrier is in a band or a wide orbital there, which gains too much by exchange with itself in so small a cell.", "With r²SCAN+rVV10, VASP also relaxed the states that are stable or nearly so in a larger supercell, of 96 atoms whose images lie 14.5 Å apart, and corrected them likewise. That changed their energies by +0.02 eV at +1, +0.10 eV at 0, +0.03 eV at −1 and +0.03 eV at −2. In that cell they and the perfect crystal were last relaxed with four k-points in place of one, which by itself changed their energies by up to 0.15 eV. HSE06 wasn't run in that cell, and its energies at those charges are given the same changes. Any other charge takes the change of the nearest one that was repeated.", "As the Fermi level rises through the gap, the defect's charge goes from 0 to −1. (0/−1) lies 0.35 eV above the valence-band top and 0.99 eV below the conduction-band bottom. No positive state was found to be stable in the gap (though the crossing (+1/0) lies only 0.19 eV inside the valence band).", "Counting from the valence-band top, the study from r²SCAN+rVV10's energies, in HSE06's gap of 1.33 eV on r²SCAN's structure, has (+1/0) at 0.15 eV; (0/−1) at 0.55 eV.", "At a charge of −1, with two unpaired electrons and 69% of the atoms' spin on one Ni, it has 2 As at 2.41 Å and 2 Sb at 2.58 Å, where Al had 2 As at 2.50 Å and 2 Sb at 2.62 Å. At a charge of 0, with one unpaired electron and 71% of the atoms' spin on one Ni, it has 2 As at 2.39 Å and 2 Sb at 2.58 Å, where Al had 2 As at 2.50 Å and 2 Sb at 2.62 Å.", "The defect's own relaxation in HSE06 gained 0.09 eV at +3, 0.05 eV at +2, 0.05 eV at +1, 0.05 eV at 0, 0.04 eV at −1, 0.05 eV at −2 and 0.01 eV at −3.", "At a charge of 0 the defect can capture an electron from the conduction-band bottom, which frees 0.99 eV. The atoms then move, by 2.1 amu^½ Å in mass-weighted distance, and give 0.21 eV to phonons, so the emission peaks at 0.78 eV. Of that relaxation, 0.04 eV is the correction for the cell's size, mostly for the ions' polarisation beyond it. The motion and its forces are only those within the cell. By the forces that set off that motion, the phonons' mean energy is 32 meV, and so the Huang–Rhys factor is 6.6. That makes the band 0.19 eV wide at half its height in the cold, and 0.26 eV at 300 K. The two states' parabolas cross 0.74 eV up, which is the classical barrier to capture without light. Any error in HSE06's gap passes into these energies. Stiff modes rule the phonons' mean energy, so the Huang–Rhys factor is a lower bound. This isn't the light of a transition within Ni's own d or f shells, which wasn't calculated. This hybrid's light, as it's calculated here, wasn't checked against measurement.", "Where Ni has a partly filled d or f shell, its levels are less sure, since its starting structures and spins come from semilocal functionals, and a hybrid too can misplace such a shell."], "on DD-RSH-CAM": ["Our DFT code then relaxed the perfect cell and eleven of the defect's structures in DD-RSH-CAM, on the same lattice but without dispersion forces. The perfect cell's atoms moved by up to 0.01 Å, which gained 0.00 eV, and the defect's structures were given the same moves beforehand. The valence-band top and the gap of 1.42 eV are DD-RSH-CAM's by our DFT code for the crystal's own cell, whose atoms were relaxed likewise, but on a k-mesh and with its symmetry kept. That widened the gap by 0.01 eV. DD-RSH-CAM's share of exact exchange falls from 100% at short range to 11% at long range, which is the inverse of the crystal's electronic permittivity, and is half way between at 0.4 Å.", "A carrier is widely spread in the hybrid. In so small a cell such a hole's exchange with itself and the size correction tend to make its level too deep, and it may really be shallow.", "At each structure's end our DFT code searched for a lower electronic state, with the net spin free. The atoms were held in that search, so it can miss a state that is lower only once they have moved. At a charge of +1 it found a state 1.75 eV lower, with a net moment of 2.0 μB, which isn't counted, since a carrier is in a band or a wide orbital there, which gains too much by exchange with itself in so small a cell. At a charge of −3 it found a state 1.63 eV lower, with a net moment of 2.0 μB, which isn't counted, since a carrier is in a band or a wide orbital there, which gains too much by exchange with itself in so small a cell.", "With r²SCAN+rVV10, VASP also relaxed the states that are stable or nearly so in a larger supercell, of 96 atoms whose images lie 14.5 Å apart, and corrected them likewise. That changed their energies by +0.02 eV at +1, +0.10 eV at 0, +0.03 eV at −1 and +0.03 eV at −2. In that cell they and the perfect crystal were last relaxed with four k-points in place of one, which by itself changed their energies by up to 0.15 eV. DD-RSH-CAM wasn't run in that cell, and its energies at those charges are given the same changes. Any other charge takes the change of the nearest one that was repeated.", "As the Fermi level rises through the gap, the defect's charge goes from 0 to −1. (0/−1) lies 0.33 eV above the valence-band top and 1.09 eV below the conduction-band bottom. No positive state was found to be stable in the gap.", "Counting from the valence-band top, the study from r²SCAN+rVV10's energies, in HSE06's gap of 1.3 eV, has (+1/0) at 0.15 eV; (0/−1) at 0.55 eV. That puts (+1/0) 1.18 eV and (0/−1) 0.78 eV below HSE06's conduction-band bottom.", "At a charge of −1, with two unpaired electrons and 93% of the atoms' spin on one Ni, it has 2 As at 2.50 Å and 2 Sb at 2.65 Å, where Al had 2 As at 2.50 Å and 2 Sb at 2.62 Å. At a charge of 0, with one unpaired electron and 69% of the atoms' spin on one Ni, it has 2 As at 2.47 Å and 2 Sb at 2.70 Å, where Al had 2 As at 2.50 Å and 2 Sb at 2.62 Å.", "In DD-RSH-CAM some of the charge is in a band at a charge of +3 and +2, so those are left out.", "The defect's own relaxation in DD-RSH-CAM gained 0.21 eV at +1, 0.33 eV at 0, 0.24 eV at −1, 0.14 eV at −2 and 0.01 eV at −3. At a charge of 0 a carrier has a wide orbital, which in so small a cell gains up to 0.18 eV too much by exchange with itself, so it may be bound that much less.", "The following capture's numbers are only for information, and aren't settled, since a carrier has a wide orbital, which so small a cell confines. At a charge of 0 the defect can capture an electron from the conduction-band bottom, which frees 1.09 eV. The atoms then move, by 1.6 amu^½ Å in mass-weighted distance, and give 0.18 eV to phonons, so the emission peaks at 0.91 eV. Of that relaxation, 0.03 eV is the correction for the cell's size, mostly for the ions' polarisation beyond it. The motion and its forces are only those within the cell. By the forces that set off that motion, the phonons' mean energy is 33 meV, and so the Huang–Rhys factor is 5.5. That makes the band 0.18 eV wide at half its height in the cold, and 0.24 eV at 300 K. The two states' parabolas cross 1.1 eV up, which is the classical barrier to capture without light. Any error in DD-RSH-CAM's gap passes into these energies.", "Where Ni has a partly filled d or f shell, its levels are less sure, since its starting structures and spins come from semilocal functionals, and a hybrid too can misplace such a shell."]}, "run_times": ["HSE06 single point, with a search for lower states, in our DFT code, 2 runs (48 atoms): 197 to 503 s each on 8 vCPUs (Intel Xeon).", "HSE06 relaxation, with a search for lower states, in our DFT code, 12 runs (48 atoms): 181 to 3,174 s each on 8 vCPUs (AMD EPYC, Intel Xeon).", "HSE06 band edges of the host in our DFT code, 2 runs (4 atoms): 6 s each on 16 vCPUs (AMD EPYC).", "HSE06 relaxation of the host's own cell in our DFT code (4 atoms): 9 s on 8 vCPUs (AMD EPYC).", "DD-RSH-CAM single point, with a search for lower states, in our DFT code, 2 runs (48 atoms): 254 to 857 s each on 8 vCPUs (AMD EPYC, Intel Xeon).", "DD-RSH-CAM relaxation, with a search for lower states, in our DFT code, 12 runs (48 atoms): 280 to 14,613 s each on 8 vCPUs (AMD EPYC, Intel Xeon).", "DD-RSH-CAM band edges of the host in our DFT code, 2 runs (4 atoms): 7 s each on 16 vCPUs (AMD EPYC).", "DD-RSH-CAM relaxation of the host's own cell in our DFT code (4 atoms): 16 s on 8 vCPUs (Intel Xeon).", "HSE06 single point of a reference in our DFT code, 2 runs (1 atoms): 7 to 94 s each on 8 vCPUs (AMD EPYC).", "r²SCAN+rVV10 single point, with a search for lower states, in our DFT code, 4 runs (48 atoms): 50 to 149 s each on 8 vCPUs (AMD EPYC, Intel Xeon).", "r²SCAN+rVV10 single point of a reference in our DFT code, 2 runs (1 atoms): 5 to 6 s each on 8 vCPUs (AMD EPYC, Intel Xeon)."]}